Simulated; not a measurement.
{"formula": "Ge", "space_group": "P6_3/mmc", "property": "elastic stiffness", "method": {"name": "r²SCAN, from the stresses under strains of about 2% with the atoms relaxed, at 0 K", "program": "dft", "known_error": "In our tests of r²SCAN on semiconductors and insulators without moments, the bulk modulus was typically 6% from the measured one (167 crystals), and the shear modulus 4%, mostly too high (57)."}, "notes": ["The constants are the independent ones, in Voigt's notation, with x along a and y in the plane of a and b.", "The first three moduli are a polycrystal's, as Hill's means of Reuss's and Voigt's bounds, and they give the sound speeds and the Debye temperature. The hydrostatic bulk modulus is a single crystal's, in the limit of zero pressure. The minimum conductivity is Cahill's estimate of what vibrations alone would carry in the same solid fully disordered, at high temperature, and isn't the crystal's.", "An elastically stable crystal can still have unstable vibrations."], "caution": "The crystal's structure or ground state is in some doubt; see the notes after the results.", "structure": {"cell": {"a": 3.996, "c": 6.603}, "sites": [["Ge", "4f", "1/3", "2/3", 0.063]], "relaxed_in": "r²SCAN", "starting_structure": "a calculated one from the Materials Project"}, "values": {"bulk_modulus_GPa": 71.0, "shear_modulus_GPa": 55.2, "young_modulus_GPa": 132, "poisson_ratio": 0.19, "elastically_stable": true, "elastic_constants_GPa": {"C11": 153, "C12": 37.1, "C13": 20.7, "C33": 175, "C44": 44.5}, "density_g_per_cm3": 5.28, "hydrostatic_bulk_modulus_GPa": 71.0, "bulk_modulus_bounds_GPa": [71.0, 71.0], "shear_modulus_bounds_GPa": [54.1, 56.4], "universal_anisotropy_index": 0.21, "bulk_over_shear_modulus": 1.29, "young_moduli_along_x_y_z_GPa": [143, 143, 171], "linear_compressibilities_along_x_y_z_per_TPa": [4.75, 4.75, 4.58], "longitudinal_sound_speed_km_per_s": 5.23, "transverse_sound_speed_km_per_s": 3.23, "mean_sound_speed_km_per_s": 3.57, "debye_temperature_K": 374, "minimum_lattice_thermal_conductivity_W_per_m_K": 0.81}, "measured": ["Measured on Ge (diamond, Fd-3m): Debye temperature 374 K (300 K).", "Measured on Ge (phase not stated): Debye temperature 366 K (1 to 4 K, calorimetric).", "Measured on Ge (phase not stated): Debye temperature 378 K (elastic-limit (low-temperature) value, semiconducting phase).", "Measured on Ge (diamond cubic, Fd-3m): Poisson's ratio 0.278 (125 to 375 K).", "Measured on Ge (Fd-3m): Poisson's ratio 0.26 (296 K).", "Measured on Ge (Fd-3m): Young's modulus 128 GPa.", "Measured on Ge (Fd-3m): Young's modulus 133 GPa (single crystal, 298 K, whisker, along its axis).", "Measured on Ge (Fd-3m): Young's modulus 130.3 GPa (298 K, quasi-isotropic).", "Measured on Ge (4-coordinated, Fd-3m): bulk modulus 75 GPa.", "Measured on Ge (Fd-3m): bulk modulus 77 GPa (298 K).", "Measured on Ge (diamond cubic, Fd-3m): density 5.323 g/cm³ (293 K).", "Measured on Ge (diamond, Fd-3m): density 5.32 g/cm³ (298 K).", "Measured on Ge (α, Fd-3m): density 5.32 g/cm³.", "Measured on Ge (Fd-3m): longitudinal speed of sound 5.18 km/s (293 K).", "Measured on Ge (Fd-3m): longitudinal speed of sound 5.41 km/s.", "Measured on Ge (Fd-3m): longitudinal speed of sound 5.5 km/s (single crystal).", "Measured on Ge (Fd-3m): shear modulus 52 GPa (300 K, sqrt(C44(C11-C12)/2) from single-crystal constants).", "Measured on Ge (Fd-3m): shear modulus 55.3 GPa.", "Measured on Ge (Fd-3m): shear modulus 54.8 GPa.", "Measured on Ge (cubic, Fd-3m): transverse speed of sound 3.2 km/s.", "Measured on Ge (cubic, Fd-3m): transverse speed of sound 3.207 km/s (0 K).", "Measured on Ge (Fd-3m): transverse speed of sound 3.1 km/s (293 K)."], "ground_state": {"method": "r²SCAN", "program": "dft", "energy_above_hull_meV_per_atom": 16, "magnetic_order": "none"}, "notes_on_the_results": {"notes": ["The remaining notes are on the crystal's structure and ground state.", "Another structure of this formula, a measured one (COD 9011999) in space group Fd-3m, lies 15 meV per atom below the crystal.", "In r²SCAN, a gap as narrow as this crystal's is often half the real one, or less."]}, "run_times": {"this_property": ["r²SCAN relaxation in a fixed cell for the elastic constants, 4 runs (4 atoms, 3,971 k-points): from 13 s (2 steps) to 60 s (3 steps) on 16 vCPUs (AMD EPYC), summing to 2.2 min."]}}